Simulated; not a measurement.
{"formula": "Ag2Mn3S6", "space_group": "C2/m", "property": "band gap", "method": {"name": "HSE06, without phonons or spin–orbit coupling", "program": "dft", "known_error": "In our tests HSE06 and r²SCAN disagreed on which magnets are half-metals, as on Co₂MnSi and Co₂FeSi, and we have no test of one spin's gap against measurement."}, "notes": ["HSE06 exaggerates a metal's splitting of the spins, and can make a half-metal of one that really has no such gap, or no moments.", "The calculation keeps the crystal's symmetry, so it could miss a gap that needs orbitals or charges to order, or atoms to pair.", "The remaining notes are on the crystal's structure and ground state.", "Without a U, r²SCAN can turn an insulating sulfide or selenide with moments into a metal, as r²SCAN did GaV₄S₈ in our tests, though most such metals had no gap in HSE06 either.", "r²SCAN can give a metal moments that are too large, or that the real one lacks, and can choose the wrong order."], "values": {"band_gap_eV": 0.0, "gap_of_one_spin_eV": 2.31}, "structure": {"cell": {"a": 6.22, "b": 10.388, "c": 6.614, "beta": 104.54}, "sites": [["Ag", "4g", 0, 0.1653, 0], ["Mn", "2c", 0, 0, 0.5], ["Mn", "4h", 0, 0.3322, 0.5], ["S", "4i", 0.2775, 0, 0.3038], ["S", "8j", 0.2048, 0.1673, 0.7162]], "relaxed_in": "r²SCAN", "starting_structure": "a calculated one from the Alexandria database"}, "ground_state": {"method": "r²SCAN", "program": "dft", "energy_above_hull_meV_per_atom": 14, "band_gap_eV": 0.0, "magnetic_order": "ferromagnetic"}, "notes_on_the_results": {"notes": ["The valence and conduction bands overlap, by at least 0.43 eV.", "It is a half-metal in HSE06: the minority spin has a gap of 2.31 eV, with the Fermi level about 0.5 eV above the gap's lower edge.", "In r²SCAN it is a half-metal too."]}, "run_times": {"this_property": ["HSE06 single point with band energies, 2 runs (11 atoms, 84 k-points, bands at 13 k-points, spin-polarised): 9.2 to 11 min each on 16 vCPUs (AMD EPYC).", "PBEsol+U single point, 6 runs (11 atoms, 18 k-points, spin-polarised): 8 to 12 s each on 4 vCPUs (AMD EPYC), summing to 60 s.", "PBEsol+U search for the lowest filling of the orbitals (11 atoms, 18 k-points, spin-polarised, light settings): 7 s on 4 vCPUs (AMD EPYC).", "Together these used 5.5 vCPU-hours."]}}